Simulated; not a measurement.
{"formula": "GdYbRh2B2N2", "space_group": "P4mm", "property": "orbital make-up of the electronic states", "method": {"name": "r²SCAN, with Löwdin's projections of the states", "program": "our DFT code", "known_error": "In our tests on 61 crystals, our DFT code and VASP agreed within 0.05 eV on a centre and 1 point on a share nine times in ten, but another choice of orbitals often changes a share by 10 to 60% of itself, and typically moves a centre by 0.1 eV, or by 0.3 for an early metal's d and 0.7 for a metal's p."}, "notes": ["Our DFT code projects the states on free atoms' orbitals, made orthogonal by Löwdin's method, and our own script averages over energy, so counts and shares are approximate.", "A shell's centre is the mean energy of the middle 80% of its filled states, over all its element's atoms, and its marks are the means around their 10% and 90% points. Its count includes its share of the bonds, so a formally empty shell has one too.", "What a shell has below the lowest energy that is counted, as in the 2s bands of N, O and F, is left out, so its count can be short.", "r²SCAN puts Gd's filled 4f states about 3 eV too high, and its empty ones too low.", "Energies are from the Fermi level, and states are counted down to −12 eV. A shell may have gaps between its marks, so its centre is a mean and needn't be a level. Weight in a distant band can pull a mark far out, and the centre too.", "Densities of states are of both spins, and are converged to about 5%, except beside narrow peaks and in dips. Those at the Fermi level are averaged over about 0.1 eV, so beside a steep edge they take in its tail.", "The rest of the states lies in shells that aren't named, such as most elements' outer s, or in no orbital, as between the atoms. Most metals' empty p shells aren't projected on, so their neighbours' counts and shares take in part of that weight.", "The d shells of Gd and Yb are wide enough to take in part of the neighbours' states, so their weight in the filled states and at the Fermi level can be too high.", "These states are calculated without spin–orbit coupling, which would split Gd 4f and Yb 4f.", "The remaining notes are on the crystal's structure and ground state.", "r²SCAN binds trivalent Yb too weakly, by about 0.6 eV for each Yb atom beyond its usual error, and divalent YbCl₂ by 0.4, in our tests against measurement. It also puts Yb's filled 4f levels too high, which narrows the gap of a compound of divalent Yb or closes it.", "r²SCAN can give a metal moments that are too large, or that the real one lacks, and can choose the wrong order."], "values": {"filled_shells": {"Gd 5d": {"electrons_per_atom": 1.6, "centre_eV": -3.8, "lower_mark_eV": -7.0, "upper_mark_eV": -1.2}, "Gd 4f": {"electrons_per_atom": 7.1, "centre_eV": -5.12, "lower_mark_eV": -5.4, "upper_mark_eV": -4.8}, "Yb 5d": {"electrons_per_atom": 1.4, "centre_eV": -3.96, "lower_mark_eV": -7.5, "upper_mark_eV": -1.3}, "Yb 4f": {"electrons_per_atom": 13.5, "centre_eV": -0.82, "lower_mark_eV": -1.2, "upper_mark_eV": -0.4}, "Rh 4d": {"electrons_per_atom": 8.2, "centre_eV": -3.01, "lower_mark_eV": -6.0, "upper_mark_eV": -1.0}, "B 2p": {"electrons_per_atom": 2.0, "centre_eV": -4.82, "lower_mark_eV": -6.7, "upper_mark_eV": -1.4}, "N 2p": {"electrons_per_atom": 4.0, "centre_eV": -4.29, "lower_mark_eV": -6.7, "upper_mark_eV": -1.9}}, "states_at_the_fermi_level_per_eV_per_atom": 0.67, "mean_states_per_eV_per_atom_in_ranges_from_the_fermi_level": {"−1.5 to 0 eV": 1.46, "−0.3 to 0 eV": 0.52, "0 to 0.3 eV": 0.37, "0 to 1.5 eV": 0.29}, "shares_at_the_fermi_level_percent": {"Yb 4f": 63, "Rh 4d": 15, "B 2p": 7, "N 2p": 4, "Gd 5d": 3, "Yb 5d": 3, "the rest": 5}, "states_at_the_fermi_level_per_eV_per_atom_of_its_element": {"Gd 5d": 0.18, "Gd 4f": 0.021, "Yb 5d": 0.14, "Yb 4f": 3.39, "Rh 4d": 0.39, "B 2p": 0.19, "N 2p": 0.1}}, "structure": {"cell": {"a": 3.714, "c": 7.406}, "sites": [["Gd", "1a", 0, 0, 0], ["Yb", "1b", 0.5, 0.5, 0.3282], ["Rh", "2c", 0.5, 0, 0.6641], ["B", "1a", 0, 0, 0.5078], ["B", "1b", 0.5, 0.5, 0.8205], ["N", "1a", 0, 0, 0.3129], ["N", "1b", 0.5, 0.5, 0.0178]], "relaxed_in": "r²SCAN", "starting_structure": "a calculated one from the Open Quantum Materials Database"}, "ground_state": {"method": "r²SCAN", "program": "our DFT code", "energy_above_hull_meV_per_atom": 0, "magnetic_order": "antiferromagnetic"}, "notes_on_the_results": {"notes": ["Within 1.5 eV of the Fermi level the density of states, per eV and atom and averaged over about 0.1 eV, is highest (5.02) at −0.90 eV. It stays above half of that from −1.03 to −0.78 eV. Within 1.5 eV of the Fermi level it is lowest (0.12) at +0.55 eV.", "The remaining notes are on the crystal's structure and ground state.", "Spin–orbit coupling takes the ground state's density of states at the Fermi level from 0.67 to 0.81 per eV per atom."]}, "run_times": {"this_property": ["Our DFT code, r²SCAN single point with density of states (16 atoms, 250 k-points, 1,458-point k-mesh for the density of states, spin-polarised): 8.1 min on 16 vCPUs (Intel Xeon)."]}}